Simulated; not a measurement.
{"formula": "Tl2SnS3", "space_group": "C2/m", "property": "an insulator's optical gap, which is its quasiparticle gap less the exciton's binding", "method": {"name": "G₀W₀ with the Wannier–Mott model, starting from the crystal as relaxed in r²SCAN+rVV10", "program": "dft", "as_run": ["Optical gap by G₀W₀, with the Wannier–Mott model in place of the Bethe–Salpeter equation, in the DFT code, from r²SCAN's states on its structure from r²SCAN+rVV10. Spin–orbit coupling, phonons and the ions' screening are left out."], "by_quantity": ["optical gap: G₀W₀ and the Wannier–Mott model, for the lowest exciton, which may be dark or indirect; with the binding by the Wannier–Mott model"], "in_general": "The lowest singlet exciton's binding energy is taken off G₀W₀'s gap from r²SCAN, which copper can make 1 eV too low. Spin–orbit coupling, phonons and the ions' screening are left out. The result missed 45 measured optical gaps above 3 eV by 0.4 eV on average, against HSE06's 0.8. It was 0.3 eV too high in d⁰ and f⁰ oxides under 5 eV, probably partly because our basis is incomplete, and averaged 0.3 too low above 5 eV. The DFT code calculates the quasiparticle levels and solves the equation. Our own scripts extrapolate both in k-points and basis, subtract the binding from the gap, and use the Wannier–Mott formula for an exciton that is too wide.", "caveats": ["No parameter was fitted to measurement, but r²SCAN is G₀W₀'s usual start here because it came nearest to measured gaps in tests, which may have included this crystal."]}, "notes": ["Optical gap by G₀W₀, with the Wannier–Mott model in place of the Bethe–Salpeter equation, in the DFT code, from r²SCAN's states on its structure from r²SCAN+rVV10. Spin–orbit coupling, phonons and the ions' screening are left out."], "structure": {"cell": {"a": 22.97, "b": 3.851, "c": 7.376, "beta": 93.69}, "sites": [["Tl", "4i", 0.0076, 0, 0.2535], ["Tl", "4i", 0.1614, 0, 0.7854], ["Sn", "4i", 0.3496, 0, 0.7224], ["S", "4i", 0.2172, 0, 0.2815], ["S", "4i", 0.4099, 0, 0.4742], ["S", "4i", 0.4139, 0, 0.9874]], "relaxed_in": "r²SCAN+rVV10", "starting_structure": "a measured one from the Crystallography Open Database"}, "values": {"optical_gap_by_G₀W₀_and_the_Wannier–Mott_model_in_eV": "1.82 (with the binding by the Wannier–Mott model)", "energy_of_the_lowest_direct_exciton_by_G₀W₀_and_the_Wannier–Mott_model_in_eV": 1.84, "excess_of_the_least_direct_gap_over_the_band_gap_by_G₀W₀_before_the_exciton_in_eV": 0.03, "binding_energy_of_the_exciton_that_the_optical_gap_counts_in_eV": "0.04 (by the Wannier–Mott model)", "band_gap_by_G₀W₀_before_the_exciton_in_eV": 1.86, "is_found_to_have_a_dark_or_weak_lowest_exciton_with_no_bright_line_within_0.4_eV_(counted_as_no_if_its_brightness_isn't_calculated)": false}, "notes_on_the_results": {"notes": ["Band gap by G₀W₀: 1.86 eV, indirect, from Γ to the zone-boundary point k = (0.5, 0.5, 0). The least direct gap is 1.88 eV, at Γ. Other k-points, in another valley or along a flat band, lie so near an edge in energy that whether the gap is direct is too close to tell. Taken at face value, the conduction band is 0.03 eV higher at Γ than at the zone-boundary point k = (0.5, 0.5, 0). Here k is in the reciprocal axes of the conventional cell.", "The bands' curvature at r²SCAN's least direct gap suggests an exciton with a radius of 24 Å, too wide for the equation's k-meshes, so the equation wasn't tried. The Wannier–Mott model stands in, with r²SCAN's masses and an electronic permittivity of 7.59 by perturbation theory. It gives a binding energy of 0.04 eV. The exciton's brightness isn't calculated.", "Optical gap: 1.82 eV, with a numerical error of about 0.08 eV. The binding energy is taken off the band gap, which lies a little under the least direct one.", "Spin–orbit coupling narrows r²SCAN's gap by 0.24 eV, which isn't included."], "on_the_method": {"caveats": ["The bands' curvature at r²SCAN's least direct gap suggests an exciton with a radius of 24 Å, too wide for the equation's k-meshes, so the equation wasn't tried. The Wannier–Mott model stands in, with r²SCAN's masses and an electronic permittivity of 7.59 by perturbation theory. It gives a binding energy of 0.04 eV."], "uncertainty_of_the_calculation": {"optical gap": "0.08 eV"}}}, "run_times": {"this_calculation": ["G₀W₀@r²SCAN quasiparticle energies with their ground state, 3 runs (12 atoms): from 11 s (4 k-points, 797 bands, 100 eV screening cutoff) to 25 s (10 k-points, 797 bands, 100 eV screening cutoff) on 4 vCPUs (AMD EPYC), summing to 57 s.", "G₀W₀@r²SCAN quasiparticle energies with their ground state, 2 runs (12 atoms): 21 s (25 k-points, 797 bands, 100 eV screening cutoff) and 22 s (4 k-points, 1,649 bands, 165 eV screening cutoff) on 16 vCPUs.", "G₀W₀@r²SCAN quasiparticle energies with their ground state (12 atoms, 4 k-points, 3,182 bands, 260 eV screening cutoff): 2.2 min on 60 vCPUs (AMD EPYC).", "r²SCAN+rVV10 single point with band energies (12 atoms, 36 k-points, bands at 10 k-points): 7 s on 4 vCPUs (AMD EPYC).", "r²SCAN single point, 2 runs (12 atoms): 5 s (36 k-points) and 11 s (120 k-points) on 4 vCPUs (AMD EPYC).", "r²SCAN single point with band energies, 2 runs (12 atoms): 9 s (120 k-points, bands at 53 k-points) and 10 s (36 k-points, bands at 75 k-points) on 16 vCPUs.", "r²SCAN single point with band energies, 3 runs (12 atoms, 36 k-points): from 7 s (bands at 15 k-points) to 9 s (bands at 20 k-points) on 4 vCPUs, summing to 24 s.", "r²SCAN DFPT permittivity and Born charges with their ground state (12 atoms, 144 k-points, 576-point k-mesh for the field's response in a reduced basis, 3,600-point k-mesh for the sum of the electric susceptibility): 14 min on 16 vCPUs (Intel Xeon).", "r²SCAN+SOC single point with band energies (12 atoms, 36 k-points, with a search for the band edges over many further k-points): 14 s on 16 vCPUs (Intel Xeon).", "Together these used 6.4 vCPU-hours."]}}